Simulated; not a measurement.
{"property": "migration barrier of a dopant or an impurity", "host": "Ge", "host_structure": "diamond-cubic", "guest": "B", "defect": "interstitial B", "charge": -1, "unpaired_electrons": 0, "choice_of_charge": "A rough first look in r²SCAN tried the charges +3, +1 and −1, and set aside +3, for which it had no lowest form that held its carriers. This one was taken as the lowest of the rest over part of the gap. It needn't be the stable one at a given Fermi level.", "definition": "The highest point of the lowest path that was found on which the guest can travel without end in at least one direction, counted from the defect's lowest form (a form is a relaxed local minimum), at a fixed charge and spin. As for diffusion in equilibrium, the path needn't pass through that form, though a guest that starts there has to get out of it first. The guest may take a host atom's site while that atom stays beside it (within 3.3 Å for the lowest form, unless the path has a lower one, and about 4.7 Å on the way, or 0.3 Å more in the larger cell). It leaves out the energy to form the defect, and any trapping at others.", "method": "Plane-wave PAW DFT in our DFT code, on the host's r²SCAN lattice, with the supercell fixed and all atoms free. Forms were relaxed from many starts and joined by climbing-image elastic bands, in r²SCAN at 420 eV, in 64 sites with 2×2×2 k-points. The search then went on from its low forms and hops in 216 sites with one mean-value k-point. In all it took 137 relaxations and 108 bands in r²SCAN. r²SCAN's barrier is from single points on the deciding structures, at 520 eV with 2×2×2 k-points. HSE06's adds to each of those the change from r²SCAN to HSE06 in the 64-site cell, where both relaxed the forms and the bands. HSE06 had no search of its own. The barrier has no spin polarisation. Single points at 420 eV, with the searches' k-points, then tested the lowest form and the highest saddle against r²SCAN's triplet and, if that lay under 2.5 eV above, against a start with opposite spins. Warnings about magnetism can come from those. A charged cell has a uniform background, and no correction, which would nearly cancel in a barrier. There is no zero-point, thermal, spin–orbit or added dispersion term.", "known_errors": "Against measured barriers of interstitials, r²SCAN missed 13 in covalent semiconductors, mostly silicon, by 0.11 eV on average (at worst 0.75 too low); 5 of H, Li and He in TiO₂, SnO₂ and In₂O₃ by 0.42 eV on average (at worst 1.15 too low); and 10 loosely measured ones, most in nitrides, by 0.43 eV on average (at worst 1.15 too low). HSE06 did about as well. None was of a halogen or in HfO₂, ZrO₂ or Al₂O₃, and a measured barrier can include trapping or be along a harder direction. The search can miss a lower form or path. A second one, with other random starts and twice the effort, moved 3 of 97 barriers by over 0.1 eV. VASP, on the same structures, came within 0.02 eV of 18 r²SCAN barriers of closed-shell defects in hosts with a gap, on average, and 0.11 at worst.", "doubts": ["Some of these results are doubtful; see the notes after them."], "migration_barrier_eV": {"r2SCAN": null, "HSE06": null}, "why_null": {"r2SCAN": "An elastic band at the top of the path is highest at an end that lies above its own form, so that hop's saddle wasn't found.", "HSE06": "An elastic band at the top of the path is highest at an end that lies above its own form, so that hop's saddle wasn't found."}, "path": {"about": "Structures and energies here are r²SCAN's as relaxed, before the final single points, and energies count from form A. A letter stands for all of a form's copies by symmetry, and a hop may be taken either way. Up to five of the lowest forms are listed, with those on the path. Other atoms than those named may lie well off their sites. A hop's end can differ from its form's energy, since with few k-points the copies do, and since nearly alike structures count as one form.", "forms": {"A": {"r2SCAN_energy_eV": 0.0, "is": "B 1.0 Å from a site of Ge, with a displaced Ge atom 2.0 Å from it. Nearest to the guest are 3 Ge at 1.99 to 2.02 Å."}, "B": {"r2SCAN_energy_eV": -0.07, "is": "B 0.9 Å from a site of Ge, with a displaced Ge atom 2.0 Å from it. Nearest to the guest are 3 Ge at 1.98 to 2.02 Å."}, "C": {"r2SCAN_energy_eV": -0.02, "is": "B 0.7 Å from a site of Ge, with a displaced Ge atom 2.0 Å from it. Nearest to the guest are 4 Ge at 2.00 to 2.18 Å."}, "D": {"r2SCAN_energy_eV": 0.12, "is": "B on a site of Ge, with a displaced Ge atom 2.1 Å from it. Nearest to the guest are 4 Ge at 2.09 to 2.17 Å."}, "E": {"r2SCAN_energy_eV": 0.18, "is": "B between the sites. Nearest to the guest are 4 Ge at 1.97 to 2.17 Å."}, "F": {"r2SCAN_energy_eV": 0.23, "is": "B between the sites. Nearest to the guest are 3 Ge at 1.92 to 2.01 Å."}, "G": {"r2SCAN_energy_eV": 0.36, "is": "B between the sites. Nearest to the guest are 4 Ge at 2.00 to 2.09 Å."}}, "hops": [{"hop": 1, "between": ["F", "B"], "largest_moves": "Ge by 0.8 Å", "r2SCAN_energies_along_it_eV": [0.23, 0.29, 0.13, 0.01, 0.04]}, {"hop": 2, "between": ["F", "G"], "largest_moves": "B by 0.8 Å", "r2SCAN_energies_along_it_eV": [0.23, 0.31, 0.53, 0.53, 0.57], "is_the_highest": true}], "a_sequence_of_hops_that_repeats": [1, 2, 2, 1], "at_the_highest_saddle": "Nearest to the guest are 4 Ge at 2.00 to 2.09 Å."}, "r2SCAN_as_relaxed_by_sites_in_the_supercell_eV": {"64": 0.64, "216": 0.64, "64, for the larger cell's form and saddle": 0.64}, "structures": {"about": "The cells are the host's r²SCAN ones. The atoms are those within 4.5 Å of the guest, in Å from it, as r²SCAN relaxed them. The saddle needn't lie beside the lowest form.", "space_group": "Fd-3m (227)", "conventional_cell_ang": [[5.675, 0.0, 0.0], [0.0, 5.675, 0.0], [0.0, 0.0, 5.675]], "supercell_ang": [[0.0, -17.025, 0.0], [-17.025, 0.0, 0.0], [0.0, 0.0, -17.025]], "lowest_form": ["B 0.00 0.00 0.00", "Ge -1.82 -0.64 -0.47", "Ge 0.59 1.34 1.37", "Ge 0.89 -1.26 -1.30", "Ge -2.55 1.49 -1.42", "Ge -2.65 -1.48 1.61", "Ge 1.96 2.87 0.04", "Ge 1.95 -0.01 2.91", "Ge 2.03 -2.89 0.10", "Ge 2.10 0.06 -2.90", "Ge -1.02 -2.47 -2.42", "Ge 3.39 1.48 -1.38", "Ge 3.38 -1.42 1.52", "Ge -0.93 2.74 2.80", "Ge -0.95 2.81 -2.74", "Ge -0.99 -2.79 2.88", "Ge 0.49 1.41 -4.19", "Ge 0.45 -4.21 1.46", "Ge 0.48 4.25 -1.35"], "highest_saddle": ["B 0.00 0.00 0.00", "Ge 1.93 -0.06 0.52", "Ge 0.02 -1.94 -0.56", "Ge -1.04 0.15 -1.81", "Ge -0.18 1.03 1.81", "Ge -1.41 2.80 0.69", "Ge -2.83 1.37 -0.71", "Ge 3.25 1.37 -0.86", "Ge -1.41 -3.27 0.82", "Ge -1.34 -0.23 3.54", "Ge 0.20 1.30 -3.57", "Ge 1.62 2.70 -2.15", "Ge -2.74 -1.65 2.12", "Ge 3.00 -1.62 2.07", "Ge 1.59 -3.02 -2.09", "Ge 0.14 4.08 -0.72", "Ge -4.12 -0.18 0.69", "Ge 1.44 2.49 3.32", "Ge -2.52 -1.46 -3.35"]}, "notes_on_the_results": {"doubts": ["The final single points moved r²SCAN's barrier by -0.13 eV, so it depends on the k-points, or on which electronic state a run finds.", "The program warned of excitonic_instability at the lowest form or on the highest hop, so an electronic state may not be the lowest."]}, "warnings_in_any_run_including_those_set_aside": {"cutoff_below_recommended": "The cutoff of 420 eV is below the recommended 500 eV.", "lost_moment": "An atom or the cell lost its initial magnetic moment.", "neb_end_point": "The first end point is at least 0.052 eV higher than another geometry on the same side of the energy maximum, so the barrier from this end point is underestimated.", "barrier_in_doubt": "The path is highest at an end point, so it has no barrier, to the accuracy of force_tolerance.", "excitonic_instability": "At image 1: This calculation may have missed a lower-energy state that has a band gap or unpaired electrons.", "gap_may_close": "The band gap may be spurious or overestimated because this calculation uses exact exchange with too few k-points."}, "run_times": ["a first look at one charge, with several r²SCAN relaxations side by side, in our DFT code (65 atoms): 642 s on 16 vCPUs (AMD EPYC).", "a stretch of the search, which is many r²SCAN relaxations and elastic bands, in our DFT code, 8 runs (65 atoms): 1,044 to 6,589 s each on 16 vCPUs (AMD EPYC).", "r²SCAN single point, in our DFT code, 2 runs (65 atoms): 56 to 78 s each on 16 vCPUs (AMD EPYC).", "a stretch of the search, which is many r²SCAN relaxations and elastic bands, in our DFT code, 4 runs (217 atoms): 2,616 to 7,122 s each on 32 vCPUs (AMD EPYC).", "r²SCAN single point, at the higher cutoff and on the finer mesh, in our DFT code, 6 runs (217 atoms): 427 to 702 s each on 16 vCPUs (AMD EPYC).", "relaxations in r²SCAN and then in HSE06, in our DFT code, 3 runs (65 atoms): 351 to 415 s each on 16 vCPUs (AMD EPYC).", "elastic bands in r²SCAN and then in HSE06, with their ends' relaxations, in our DFT code, 3 runs (65 atoms): 2,568 to 4,201 s each on 16 vCPUs (AMD EPYC).", "elastic bands in r²SCAN and then in HSE06, with their ends' relaxations, in our DFT code (65 atoms): 1,917 s on 32 vCPUs (AMD EPYC).", "HSE06 single point, in our DFT code (65 atoms): 327 s on 16 vCPUs (AMD EPYC).", "r²SCAN single points that test a closed shell against spin-polarised states, in our DFT code (217 atoms): 723 s on 32 vCPUs (AMD EPYC).", "r²SCAN and HSE06 single points that test a closed shell against spin-polarised states, in our DFT code, 2 runs (65 atoms): 2,328 to 2,515 s each on 16 vCPUs (AMD EPYC).", "r²SCAN and HSE06 single points that test a closed shell against spin-polarised states, in our DFT code (65 atoms): 1,312 s on 32 vCPUs (AMD EPYC)."]}